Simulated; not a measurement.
{"property": "capture of carriers at a defect's level", "host": "β-Si₃N₄", "formula": "Si3N4", "space_group": "P6_3/m", "defect": "P on a site of Si next to Si on a site of N", "symbol": "P_Si–Si_N", "level": "(+2/+1)", "lies_on": "site 1 of N's 2 kinds (3 Si at a mean 1.73 Å in the crystal)", "method": "Every value is calculated by DFT, and not measured, in our plane-wave PAW DFT code. Each is under its method's name: the screened hybrid HSE06; DD-r²SCAN, which is r²SCAN with a share of 1/ε∞ = 0.248 of unscreened exact exchange; the middle-range hybrid HISS; or plain r²SCAN, whose gap is too narrow. The cell has 168 sites, on r²SCAN's lattice, with one mean-value k-point and smooth cutoffs centred on 480 eV (HSE06 and HISS) and 510 eV (DD-r²SCAN and r²SCAN). Each charge's start came from a search of many sites, shapes and spins in r²SCAN and HSE06, on an earlier build. HSE06 relaxed those starts. To find two states that a downhill path joins, one charge's structure is then given the other charge and relaxed. Each method relaxed both states at those spins, and followed each along the line through the minima, with closed shells kept unpolarised. Lower electronic states were searched for at both minima's structures, and not at the other points. The points take a looser SCF tolerance than the default, which moved a test's energy by under 0.2 meV. Where the carrier leaves its orbital on the defect, the difference of the two curves is extended as a straight line. Levels have Kumagai and Oba's correction (Phys. Rev. B 89, 195205), and count from that method's own band edges. The ions beyond the cell are added, as a second vibration that a point charge displaces, to the relaxation energies, Huang–Rhys factors, light, barriers and cross-sections. Cross-sections follow Alkauskas, Yan and Van de Walle (Phys. Rev. B 90, 075202), on each method's anharmonic curves. All take HSE06's electron–phonon coupling with the bands within 26 meV of the edge, uncorrected for the cell's charge, and a point charge's Sommerfeld factor at HSE06's harmonic mean mass. That analysis is by our own code. There is no spin–orbit coupling, dispersion term, vibrational entropy or narrowing of the gap by vibrations.", "lab_check": {"result": "This kind missed most of the marks that were set before it was compared with measurements. Only its levels passed. The figures are HSE06's, mostly for Si, Ge and GaN, and no gate oxide or silicon nitride was checked.", "levels": "Passed in HSE06 and DD-r²SCAN, and missed in the other two. 55 of 57 were found, and missed by 0.13 eV on average (10% of the gap), and by up to 0.67. DD-r²SCAN's missed by 0.13, HISS's by 0.18 and r²SCAN's by 0.28. Differences within a host missed by 0.14 eV, which is 90% of their mean size, though those over 0.2 eV had the right sign in 93% of pairs. The only three in oxides (Ga₂O₃ and ZnO) were all about 0.4 eV too shallow (34 to 71% of their depth). HSE06's gaps of GaN and AlN are 8% too narrow, and the other hybrids' 5 to 16% too wide. Oxides' gaps may be further off.", "relaxation_energies": "Missed. 20 were too large by 0.17 eV on average (53% of the measured mean), as an offset and not a factor, and the other hybrids' were larger still. In GaN about 0.07 eV of that comes from how the measured ones are defined. Changes within a host were good to 28%, and those over 0.1 eV had the right sign in 96% of pairs. Ten phonon energies were 37% too low, largely as they leave out the ions beyond the cell.", "light": "Missed. All 16 energies were too low, by 0.45 eV on average (17%; DD-r²SCAN's missed by 12% and HISS's by 11%) and by up to 1.3 in ZnO, though changes over 0.2 eV within a host all had the right sign. Ten widths in GaN were within 11% on average, but their order was unreliable.", "cross_sections": "Missed badly. 30 of 44 got a value. The 16 that release under three times their relaxation energy were off by a median factor of 10, and by up to 10⁵. The other 14 were off by a median factor of about 6,000, and by up to 10¹⁰ or more, nearly all too low, as were all 7 at attractive centres.", "barriers": "Missed. The cross-sections' own had a value for only 11, which missed by 0.02 eV on average, or as much as their size. Of the 16 classical barriers on the curves, 8 were under 0.1 eV, and the rest were 0.12 to 2.3 eV. So a high barrier or a small cross-section here doesn't show that the real capture is slow."}, "known_error": "A random sample, of 69 levels of 25 defects, was repeated in HSE06 in a cell about twice as large, at one k-point. In gaps over 2 eV the levels moved by 0.3% of the gap on average, the relaxation energies by 1.5% of their mean and the barriers by 5% of theirs. In narrower gaps those were 1.3%, 7% and 27%, the last mostly in a few cases. Cross-sections typically moved under twofold, but at worst by over 10⁵ (in Ge). By the later, fuller set of those repeats, about one in nine distances between the minima, and one in seven Huang–Rhys factors, moved by 10% or more. Searching 26 crossings in all coordinates changed their barriers by about 20% of their mean, and lowered 5 by over 0.1 eV. In a small cell, VASP's HSE06 repeated 172 sums of the two relaxation energies to 0.3% of their mean in the wider gaps, and to 0.5% in the narrower. In one more it ended in another electronic state, and was 55% higher. A barrier that rests on an extended curve is rough. Searching 61 defects again, with three times the random moves, found a lower state at 7 of their 183 stable charges (4%).", "definitions": "Q is the mass-weighted distance along the straight line from the higher charge's minimum (x = 0) to the lower's (x = 1). A charge's relaxation energy is its energy at the other's structure above its own minimum. Its phonon energy is from the cell's curvature along Q about that minimum, and its Huang–Rhys factor counts the phonons in its relaxation. A barrier on the curves is the least classical energy at which the two states meet, with the carrier at its band's edge. Tunnelling or a crossing off the line can make a real activation energy far lower, and a repulsive centre's field adds to it. Marcus's is (released − λ)²/4λ, for the mean relaxation energy λ, where the two are within twofold. A capture is inverted if it releases more than the final charge's relaxation energy. Light's energies are vertical ones, between the level and that band's edge. They're given where they lie in the gap and both charges keep the carrier on the defect, and don't show that it glows. A width is at half height, for a Gaussian. It takes one vibration along the line for all those in the cell, and so is narrower than they would give wherever soft and stiff ones both take part. A cross-section is for direct capture by many phonons alone, into one final structure, and is the coefficient over √(3kT/m), with the density-of-states mass. It leaves out capture through excited or hydrogen-like states, other vibrations, Auger capture and light, so a real one can be far larger. The carrier is taken to be in its band, though many oxides trap holes by themselves. A host's atom between the sites, with an empty site beside it, has sometimes just swung aside by about 1 Å, with its bonds whole. A small v is a vacancy.", "notes_with_values_in_HSE06_unless_they_name_another_method": ["Some of these results are doubtful; see the notes after them."], "band_gap_eV": {"HSE06": 5.77, "DD-r²SCAN": 6.95, "HISS": 6.62, "r²SCAN": 4.99}, "level_above_valence_band_eV": {"HSE06": 2.97, "DD-r²SCAN": 3.45, "HISS": 3.49, "r²SCAN": 2.25}, "distance_between_the_minima_u½Å": {"HSE06": 3.45, "DD-r²SCAN": 3.48, "HISS": 3.48, "r²SCAN": 3.43}, "longest_move_of_an_atom_Å": {"HSE06": 0.55, "DD-r²SCAN": 0.56, "HISS": 0.56, "r²SCAN": 0.55}, "part_of_each_relaxation_energy_from_ions_beyond_the_cell_eV": 0.21, "states": [{"charge": 2, "net_spin_μB": 0, "structure_in_HSE06": "One Si lies 0.56 Å from a 3-fold site of N, with 1 N at 1.91 Å, 1 P at 2.14 Å and 2 Si at 2.19 Å. One P lies 0.33 Å from a 4-fold site of Si, with 3 N at 1.64 to 1.66 Å and 1 Si at 2.14 Å. Those two atoms are 2.14 Å apart.", "relaxation_energy_eV": {"HSE06": 1.39, "DD-r²SCAN": 1.44, "HISS": 1.48, "r²SCAN": 1.31}, "phonon_energy_meV": {"HSE06": 58, "DD-r²SCAN": 58, "HISS": 59, "r²SCAN": 56}, "Huang_Rhys_factor": {"HSE06": 22.0, "DD-r²SCAN": 23.0, "HISS": 23.0, "r²SCAN": 21.0}}, {"charge": 1, "net_spin_μB": 1, "structure_in_HSE06": "One Si lies on a 3-fold site of N, with 1 P at 2.06 Å and 2 Si at 2.14 Å. One P lies 0.32 Å from a 4-fold site of Si, with 3 N at 1.65 to 1.66 Å and 1 Si at 2.06 Å. Those two atoms are 2.06 Å apart.", "relaxation_energy_eV": {"HSE06": 1.2, "DD-r²SCAN": 1.34, "HISS": 1.38, "r²SCAN": 1.22}, "phonon_energy_meV": {"HSE06": 28, "DD-r²SCAN": 30, "HISS": 31, "r²SCAN": 29}, "Huang_Rhys_factor": {"HSE06": 37.0, "DD-r²SCAN": 40.0, "HISS": 40.0, "r²SCAN": 37.0}}], "electron_capture": {"reaction": "P_Si–Si_N(+2) + e⁻ → P_Si–Si_N(+1)", "centre": "attractive", "energy_released_eV": {"HSE06": 2.8, "DD-r²SCAN": 3.5, "HISS": 3.13, "r²SCAN": 2.74}, "barrier_on_the_curves_eV": {"DD-r²SCAN": "not found, as too few points count", "HISS": "not found, as too few points count"}, "Marcus's_barrier_eV": {"HSE06": 0.43, "DD-r²SCAN": 0.8, "HISS": 0.51, "r²SCAN": 0.42}, "emitted_light_eV": {"HSE06": 1.6, "DD-r²SCAN": 2.16, "HISS": 1.75, "r²SCAN": 1.51}, "its_width_at_0_K_eV": {"HSE06": 0.46, "DD-r²SCAN": 0.48, "HISS": 0.48, "r²SCAN": 0.47}, "absorbed_light_that_frees_the_carrier_eV": {"HSE06": 4.19, "DD-r²SCAN": 4.94, "HISS": 4.61, "r²SCAN": 4.05}, "doubts_on_the_cross_section": "With the coupling at P_Si–Si_N(+2) instead, HSE06 gives 8.5e-23 cm². An attractive centre often captures much faster through its hydrogen-like states.", "direct_multiphonon_cross_section_at_300_K_cm²": {"HSE06": 3.3e-19, "r²SCAN": 1.3e-18}, "in_HSE06": {"coupling_eV_per_u½Å": 0.075, "coupling_taken_at": "P_Si–Si_N(+1)", "Sommerfeld_factor_at_300_K": 29.0, "coefficient_at_300_K_cm³_per_s": 4.5e-12, "cross_section_cm²": {"150 K": 5.2e-19, "450 K": 3.5e-19}, "its_activation_energy_near_300_K_eV": -0.01}}, "hole_capture": {"reaction": "P_Si–Si_N(+1) + h⁺ → P_Si–Si_N(+2)", "centre": "repulsive", "energy_released_eV": {"HSE06": 2.97, "DD-r²SCAN": 3.45, "HISS": 3.49, "r²SCAN": 2.25}, "barrier_on_the_curves_eV": {"HSE06": "not found, as the level stops moving", "DD-r²SCAN": "not found, as the level stops moving", "HISS": "not found, as the level stops moving", "r²SCAN": "not found, as the level stops moving"}, "Marcus's_barrier_eV": {"HSE06": 0.54, "DD-r²SCAN": 0.76, "HISS": 0.75, "r²SCAN": 0.19}, "emitted_light_eV": {"HSE06": 1.58, "DD-r²SCAN": 2.01, "HISS": 2.01, "r²SCAN": 0.94}, "its_width_at_0_K_eV": {"HSE06": 0.44, "DD-r²SCAN": 0.44, "HISS": 0.44, "r²SCAN": 0.44}, "absorbed_light_that_frees_the_carrier_eV": {"HSE06": 4.17, "DD-r²SCAN": 4.79, "HISS": 4.87, "r²SCAN": 3.48}, "no_cross_section": "The curves give none."}, "agreement_between_methods": {"the_level_lies": {"in the gap's upper half": "HSE06 and HISS", "in the gap's lower half": "DD-r²SCAN and r²SCAN"}, "the_electron's_capture_is": {"inverted": "HSE06, DD-r²SCAN, HISS and r²SCAN"}, "the_hole's_capture_is": {"inverted": "HSE06, DD-r²SCAN, HISS and r²SCAN"}, "range_of_λ_among_the_hybrids_as_percent_of_its_mean": 10}, "atoms_in_HSE06": {"orbital_that_takes_the_carrier": "By Löwdin's projections at x = 0.4 and one k-point, which can make like atoms differ, it has 50% on Si1 (mostly p), 15% on N4 (mostly p) and 7% on P1 (mostly p), and 1% on the half of the atoms that is furthest from the defect.", "bonds_and_near_distances_that_change_most_Å_from_+2_to_+1": ["N4–Si1 1.908 → 2.790", "Si6–N4 1.899 → 1.770", "Si5–N4 1.896 → 1.767", "Si4–N4 1.858 → 1.752", "Si1–P1 2.145 → 2.065", "Si3–Si1 2.190 → 2.137"], "columns": "atom | place at x = 0, in Å from the defect's middle | move to x = 1, in Å | moments at x = 0 and 1, in μB", "nearest_atoms": ["Si1 | -0.94 -0.44 0.26 | 0.00 0.02 -0.55 | 0.00 0.43", "P1 | 0.94 0.44 -0.26 | 0.00 -0.01 -0.03 | 0.00 0.09", "N1 | 0.66 2.06 -0.31 | 0.01 0.00 0.01 | 0.00 0.01", "N2 | 1.59 -0.10 -1.67 | 0.08 0.04 -0.03 | 0.00 0.02", "N3 | 1.72 -0.03 1.13 | -0.05 -0.03 -0.01 | 0.00 0.02", "N4 | -0.91 -0.42 2.17 | -0.02 -0.01 0.33 | 0.00 0.08", "Si2 | -1.11 -2.55 -0.28 | -0.01 -0.01 -0.01 | 0.00 0.04", "Si3 | -2.65 0.82 -0.28 | -0.01 0.03 -0.01 | 0.00 0.04", "Si4 | 0.75 0.32 2.56 | -0.07 -0.04 0.01 | 0.00 0.01", "Si6 | -2.41 0.68 2.56 | 0.07 -0.05 0.02 | 0.00 0.01", "N5 | -0.93 -0.42 -3.01 | 0.00 0.00 -0.08 | 0.00 0.08", "N6 | -2.45 1.64 -1.76 | -0.08 0.04 -0.03 | 0.00 0.01"]}, "curves_in_HSE06": {"columns": "x | Q in u½Å | the cell's energy in eV above its own minimum, of P_Si–Si_N(+2) | of P_Si–Si_N(+1). Brackets mark a point that the curve leaves out, as one charge's electrons are changing their state there or before it, and a dash one that wasn't obtained.", "points": ["-0.51 | -1.76 | 2.680 | (4.185)", "-0.41 | -1.43 | 1.462 | (2.921)", "-0.30 | -1.03 | 0.630 | 2.017", "-0.23 | -0.78 | 0.312 | 1.635", "0.00 | 0.00 | 0.000 | 0.996", "0.20 | 0.69 | 0.128 | 0.654", "0.40 | 1.38 | 0.391 | 0.380", "0.60 | 2.07 | 0.679 | 0.173", "0.80 | 2.76 | 0.948 | 0.044", "1.00 | 3.45 | 1.186 | 0.000", "1.36 | 4.69 | 1.581 | 0.151", "1.71 | 5.89 | 2.053 | 0.623", "2.04 | 7.03 | 2.736 | 1.420", "2.37 | 8.19 | (3.791) | 2.610"]}, "host_crystal": {"primitive_cell_Å": ["0.0000 0.0000 -2.9061", "3.8027 -6.5865 0.0000", "-7.6055 0.0000 0.0000"], "supercell_matrix": [[0, 2, 1], [0, 1, -1], [-4, -1, 0]], "nearest_image_Å": 13.2, "means_over_directions_in_r²SCAN": {"optical_permittivity": 4.02, "static_permittivity": 7.75, "mean_longitudinal_optical_phonon_meV": 130}, "masses_of_one_band_and_valley_in_HSE06": {"electron": {"density_of_states": 0.71, "harmonic_mean": 0.47}, "hole": {"density_of_states": 1.0, "harmonic_mean": 0.96}}}, "notes_on_the_results": {"notes_with_values_in_HSE06_unless_they_name_another_method": ["The search for starts, in HSE06 or r²SCAN, met a state well under its own lowest P_Si–Si_N(+2), at this charge or another, in which the host had rearranged further or another defect had formed. That state wasn't taken as a start.", "This P_Si–Si_N(+1) lies 0.12 eV above the lowest that was found at that charge, which lies on site 2 of N's 2 kinds (3 Si at a mean 1.74 Å in the crystal) and is no longer the defect as it's named. The level between the two charges' lowest states, which needs a change of site, is at 2.85 eV from the valence band's edge.", "P_Si–Si_N(+1) is never the lowest charge if another defect of the same atoms counts at 0 (a negative U), by at least 0.84 eV: +2 and 0 are equal at 2.01 eV from the valence band's edge, though their lowest states and its own aren't all on one kind of site.", "The search for starts, in HSE06 or r²SCAN, met a state well under its own lowest P_Si–Si_N(+1), at this charge or another, in which the host had rearranged further or another defect had formed. That state wasn't taken as a start.", "In HSE06, DD-r²SCAN, HISS and r²SCAN the level stops moving along the line before it reaches the valence band. An excited state, which an extended curve may follow, or other motions could still take it there, so this doesn't show that holes are captured slowly."]}, "run_times": ["HSE06 relaxation and search for lower electronic states in our DFT code, 4 runs (168 atoms): 21 to 25 s each on one H100.", "HSE06 in our DFT code: both charges' relaxations, the points of both curves, and the searches for lower electronic states (168 atoms): 129 s on one H100.", "HSE06 relaxation of the perfect supercell, and band edges in the primitive cell, in our DFT code (168 atoms): 27 s on one H200.", "HSE06 electron–phonon couplings with the band edges in our DFT code (168 atoms): 95 s on one H100.", "DD-r²SCAN in our DFT code: both charges' relaxations, the points of both curves, and the searches for lower electronic states (168 atoms): 160 s on one H100.", "DD-r²SCAN relaxation of the perfect supercell, and band edges in the primitive cell, in our DFT code (168 atoms): 17 s on one H200.", "HISS in our DFT code: both charges' relaxations, the points of both curves, and the searches for lower electronic states (168 atoms): 213 s on one H100.", "HISS relaxation of the perfect supercell, and band edges in the primitive cell, in our DFT code (168 atoms): 37 s on one H200.", "r²SCAN in our DFT code: both charges' relaxations, the points of both curves, and the searches for lower electronic states (168 atoms): 523 s on 32 vCPUs (Intel Xeon 6975P-C).", "r²SCAN relaxation of the perfect supercell, and band edges in the primitive cell, in our DFT code (168 atoms): 12 s on 32 vCPUs (AMD EPYC)."]}